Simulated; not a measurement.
{"formula": "Fe7C3", "space_group": "P6_3mc", "property": "magnetocrystalline anisotropy and orbital moments", "method": {"name": "r²SCAN with spin–orbit coupling, in the projected form, by second variation, summed by tetrahedra, without the spins' canting", "program": "dft", "known_error": "On 20 ferromagnetic metals in our tests, given their measured structures and orders, it had the measured easy direction for 16 and the anisotropy constant within a factor of two for 10, but another order can reverse its sign. r²SCAN has no unique form for spins that can tilt. On 60 random magnets with small cells, in the DFT code but with smearing, older PAW data and coarser k-meshes, the spin–orbit part in its multicollinear form, which we trust less, differed from the projected form's by a median of 21%, and had the other sign for 6."}, "notes": ["Spin–orbit coupling is added to the collinear state by second variation. In r²SCAN the spin moments within atomic spheres are Fe1 2.36, Fe2 1.85, Fe3 2.41, C −0.14 μB.", "The anisotropy is for 0 K, and includes the dipolar energy. We haven't tested the orbital moments against measurements.", "An element's sites are numbered as they come in the structure.", "The remaining notes are on the crystal's structure and ground state.", "A real form can lie above another if it is made at high pressure or temperature. DFT can also misrank two forms, as r²SCAN puts rutile above anatase, and hcp Co above bcc.", "r²SCAN puts the magnetic metals Cr, Fe and Co too low in energy beside many of their compounds, so one that has been made can seem unstable, most of all where that element is among its competing phases.", "r²SCAN can give a metal moments that are too large, or that the real one lacks, and can choose the wrong order."], "caution": "Some of these results are doubtful; see the notes after them.", "values": {"anisotropy_constant_MJ_per_m3": 0.051, "anisotropy_energy_meV_per_magnetic_atom": 0.0042, "easy_axis": "c", "direction_is_clear_of_the_k_point_error": false, "spin_magnetisation_T": 1.91, "orbital_moments_μB": {"spins along c": {"Fe1": 0.05, "Fe2": 0.045, "Fe3": 0.046, "C": -0.002}, "spins along a": {"Fe1": 0.056, "Fe2": 0.044, "Fe3": 0.053, "C": -0.002}}}, "structure": {"cell": {"a": 6.839, "c": 4.508}, "sites": [["Fe", "2b", "1/3", "2/3", 0], ["Fe", "6c", 0.1233, 0.8767, 0.1716], ["Fe", "6c", 0.4552, 0.5448, 0.4983], ["C", "6c", 0.1845, 0.8155, 0.7754]], "relaxed_in": "r²SCAN", "starting_structure": "a calculated one from the Materials Project"}, "ground_state": {"method": "r²SCAN", "program": "dft", "energy_above_hull_meV_per_atom": 200, "magnetic_order": "ferromagnetic"}, "notes_on_the_results": {"notes": ["The easy axis comes out as c. Spins at right angles to it, along a, cost 0.0042 meV per magnetic atom more, so K = 0.051 MJ/m³, to within about 0.098 from the k-points and how they are summed. K is too near its error, so which direction is easier isn't settled.", "In meV per magnetic atom, the energy along a less that along c is made of −0.0124 from spin–orbit coupling in second variation with smearing, +0.0159 from removing the smearing and +0.0007 from the dipolar fields between the atoms (without a sample's shape). Half the change in each element's spin–orbit energy is Fe −0.0127, C +0.0002. That splits what two elements cause together equally between them, and would add up to the first part if second order were exact. The shares leave out what removing the smearing adds, so they are at best a rough guide to which element causes the anisotropy.", "Orbital moments are means over a site's atoms, projected on orthogonalised (Löwdin) atomic orbitals, in second variation, and positive where parallel to the atom's spin.", "The anisotropy field 2|K|/M would be 0.068 T and the hardness 0.13, but no field, magnetic hardness or energy product is given as a value, since K's sign isn't settled.", "The dipolar part is summed over the spin density of the run without spin–orbit coupling. It leaves out each atom's field on itself, taking an atom to be all the points that lie nearest to it. With touching spheres as the atoms, it would be +0.0008 meV per magnetic atom, in place of +0.0007.", "In its projected form, r²SCAN sees the spin density only along the direction that is being tested, so a tilt of the spins away from that direction has no exchange field. Symmetry lets the spins cant when they lie along some of these directions. The projected form leaves out the energy of that canting, which can exceed the whole anisotropy, and reverse its sign.", "The finest k-mesh has 7,776 points. The directions' energies are summed on it by tetrahedra, which have no smearing but converge more slowly with the k-mesh. The density, the spin and orbital moments and the elements' shares have a Gaussian smearing of 0.1 eV. The PAW data and the cutoff, of 561 eV, are the defaults of the DFT code.", "The remaining notes are on the crystal's structure and ground state.", "Another structure of this formula, one from the Materials Project in space group Pnma, lies 11 meV per atom below the crystal."]}, "run_times": {"this_property": ["r²SCAN single point (20 atoms, 288 k-points, spin-polarised): 61 s on 8 vCPUs (Intel Xeon).", "NumPy and SciPy, dipolar sum over the spin density: 13 s on 8 vCPUs (Intel Xeon).", "r²SCAN single point with force-theorem magnetic anisotropy, continued from the converged state, 2 runs (20 atoms, 288 k-points, spin-polarised): 11 min (2,304-point k-mesh for the non-self-consistent bands) and 16 min (7,776-point k-mesh for the non-self-consistent bands) on 8 vCPUs (Intel Xeon).", "Together these used 3.7 vCPU-hours."]}}